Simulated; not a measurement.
{"formula": "MgMn5Ti(PO4)6", "space_group": "P1", "property": "band gap", "method": {"name": "HSE06, without phonons or spin–orbit coupling", "program": "dft", "known_error": "In our tests on 44 magnetic insulators of 3d metals, HSE06 missed the measured gap, mostly an edge of absorption, by 0.7 eV on average, and was usually too wide."}, "notes": ["The least direct gap is taken within one spin.", "HSE06 can hold up moments and open a false gap in a compound that is really a metal, as many with one d electron or a mixed valence are.", "Coordinates of k are in the reciprocal axes of the conventional cell.", "The remaining notes are on the crystal's structure and ground state.", "r²SCAN+U can choose the wrong magnetic order, or give one to a crystal that really has none."], "caution": "The crystal's structure or ground state is in some doubt; see the notes after the results.", "values": {"band_gap_eV": 1.63, "gap_type": "indirect", "valence_top_at": "zone-boundary point k = (0.5, 0, 0)", "conduction_bottom_at": "zone-boundary point k = (0.5, 0, 0.5)", "least_direct_gap_eV": 1.67, "least_direct_gap_at": "zone-boundary point k = (0.5, 0, 0.5)", "sizes_of_the_largest_moments_within_atomic_spheres_μB": {"Mn": 4.25}}, "structure": {"cell": {"a": 8.461, "b": 8.688, "c": 8.696, "alpha": 60.55, "beta": 59.08, "gamma": 62.25}, "sites": [["Mg", "1a", 0.0022, 0.002, -0.0014], ["Mn", "1a", 0.2102, 0.9625, 0.2299], ["Mn", "1a", 0.262, 0.5867, 0.8907], ["Mn", "1a", 0.3214, 0.2861, 0.4979], ["Mn", "1a", 0.7524, 0.138, 0.3749], ["Mn", "1a", 0.8007, 0.7804, 0.0148], ["Ti", "1a", 0.6885, 0.4967, 0.7118], ["P", "1a", 0.0043, 0.3936, 0.8866], ["P", "1a", -0.0075, 0.1019, 0.6124], ["P", "1a", 0.4872, 0.8823, 0.822], ["P", "1a", 0.4916, 0.5834, 0.4236], ["P", "1a", 0.5236, 0.1782, 0.1189], ["P", "1a", 1.0024, 0.6789, 0.3076], ["O", "1a", 0.0265, 0.5273, 0.9358], ["O", "1a", -0.0128, 0.919, 0.7864], ["O", "1a", 0.1817, 0.53, 0.3277], ["O", "1a", 0.1893, 0.3302, 0.7326], ["O", "1a", 0.1817, 0.1285, 0.5609], ["O", "1a", 0.2799, 0.9434, 0.9565], ["O", "1a", 0.3032, 0.7202, 0.4143], ["O", "1a", 0.3598, 0.1218, 0.1617], ["O", "1a", 0.4916, 0.7155, 0.7938], ["O", "1a", 0.492, 0.5454, 0.6192], ["O", "1a", 0.5097, 0.3722, 0.961], ["O", "1a", 0.5195, 0.3938, 0.4229], ["O", "1a", 0.539, 0.0322, 0.6307], ["O", "1a", 0.5165, 0.2004, 0.2887], ["O", "1a", 0.6268, 0.8231, 0.9163], ["O", "1a", 0.6687, 0.6441, 0.2611], ["O", "1a", 0.7209, 0.0407, 0.0596], ["O", "1a", 0.8198, 0.629, 0.4656], ["O", "1a", 0.8381, 0.4929, 0.8138], ["O", "1a", 0.8265, 0.2626, 0.6781], ["O", "1a", 0.9767, 0.8748, 0.29], ["O", "1a", 0.9743, 0.0907, 0.4532], ["O", "1a", 0.9526, 0.2241, 0.062], ["O", "1a", 1.0101, 0.7168, 0.1053]], "relaxed_in": "r²SCAN+U (U = 1.7 eV on Mn and 1.4 eV on Ti)", "starting_structure": "a calculated one from the Materials Project"}, "ground_state": {"method": "r²SCAN+U", "program": "dft", "energy_above_hull_meV_per_atom": 43, "band_gap_eV": 0.31, "magnetic_order": "ferrimagnetic", "kind_of_order_is_decided_in_this_method": false}, "notes_on_the_results": {"notes": ["Both edges belong to the majority spin.", "The remaining notes are on the crystal's structure and ground state.", "The crystal's relaxation moved far from the starting structure.", "The magnetic order is undecided, since the lowest states are too close to rank with confidence."]}, "run_times": {"this_property": ["HSE06 single point with band energies (37 atoms, 3×3×3 k-mesh, bands at 9 k-points, spin-polarised): 2.4 min on 32 vCPUs (AMD EPYC)."]}}